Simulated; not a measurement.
{"formula": "Zn4InGaO7", "space_group": "P6_3/mmc", "property": "vacancy", "of": {"defect": "Ga vacancy", "charge": 0}, "method": {"name": "r²SCAN supercell, relaxed in a fixed cell", "program": "dft", "known_error": "In 25 pure metals the vacancy's energy was 0.3 eV from the measured one on average and up to 1.1 eV off, and five vacancies other than O's in compounds with a gap were 0.2 to 1.1 eV too low; no alloy or metallic compound was checked, and of magnetic compounds only two oxides, whose O vacancies were 0.3 and 0.9 eV too high."}, "notes": ["It is in a supercell of 182 atoms that repeats every 8.7 Å.", "In the compound the chemical potential of Ga is at most its element's, and wherever it is lower, the vacancy costs less by as much.", "Only the neutral defect was calculated, though in a crystal with a gap a charged one may cost less.", "The remaining notes are on the crystal's structure and ground state.", "The gap of an oxide of Zn, Cd, In or tetravalent Sn in r²SCAN is often half the real one."], "caution": "Some of these results are doubtful; see the notes after them.", "structure": {"cell": {"a": 3.279, "c": 32.833}, "sites": [["Zn", "4e", 0, 0, 0.1713], ["Zn", "4f", "1/3", "2/3", 0.0928], ["In", "2a", 0, 0, 0], ["Ga", "2c", "1/3", "2/3", 0.25], ["O", "2b", 0, 0, 0.25], ["O", "4e", 0, 0, 0.1114], ["O", "4f", "1/3", "2/3", 0.0331], ["O", "4f", "1/3", "2/3", 0.19]], "relaxed_in": "r²SCAN", "starting_structure": "a calculated one from the Materials Project"}, "values": {"formation_energy_with_its_atom_put_in_its_element_eV": 8.69, "the_same_with_no_atom_moved_eV": 9.58, "element_as": "α-Ga (space group Cmce)", "change_of_net_moment_muB": null}, "ground_state": {"method": "r²SCAN", "program": "dft", "energy_above_hull_meV_per_atom": 13, "magnetic_order": "none"}, "notes_on_the_results": {"notes": ["Relaxing moves the nearest atoms: 5 O by 0.08 to 0.61 Å outwards. The distances that shorten by 0.4 Å or more, to under 3.6 Å, are 2 O–Zn from 3.19 to 2.36 Å and 6 O–O from 3.20 to 2.76 Å.", "It has a moment of 2.39 μB. This cell's electrons don't divide between the spins in whole numbers, as a lone defect's would, so its moment is unsure. The crystal's gap in r²SCAN is 1.54 eV, and the vacancy leaves 3.0 empty states about 0.1 eV above the valence band.", "Many real oxides, nitrides and halides trap a hole on one or two anions beside a cation's vacancy, and a functional without exact exchange tends to spread it. So such a vacancy's empty levels may lie much deeper in the gap, and nothing here shows that it is a shallow acceptor.", "A learned potential (PET-OMat) gave DFT its first guess, and found no other low minimum by pushing the atoms around this vacancy. From the undistorted crystal, DFT reached the same energy. Three further starting structures for DFT had a new bond between two of the vacancy's anions. Those gave no clearly lower form. Also relaxed: the same site from a starting structure with bonded anions, 0.76 eV higher (its largest move is O's 0.79 Å and its shortest new contact is O–O at 1.52 Å); the same site from a starting structure with bonded anions, 1.81 eV higher (its largest move is O's 0.98 Å and its shortest new contact is O–O at 1.33 Å)."]}, "run_times": {"this_property": ["Choice of a supercell: 1 s on 16 vCPUs (AMD EPYC).", "The learned potential PET-OMat, relaxations of a supercell with a vacancy (181 atoms, 1 defect position): 79 s on 16 vCPUs (AMD EPYC).", "r²SCAN relaxation in a fixed cell, 10 runs (9 k-points): from 1.9 min (181 atoms, 6 steps) to 9.2 min (181 atoms, spin-polarised, 8 steps) on 16 vCPUs (AMD EPYC), summing to 52 min.", "r²SCAN single point, 19 runs: from 15 s (26 atoms, 63 k-points) to 9.8 min (181 atoms, 9 k-points, spin-polarised) on 16 vCPUs (AMD EPYC), summing to 86 min.", "Together these used 37 vCPU-hours.", "Its runs, timed or not, include those on the perfect crystal, but not any shared ones behind its element's energy."]}}